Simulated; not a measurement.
{"formula": "C14H18CuMo4N10O13", "space_group": "P-1", "property": "Bader charges", "method": {"name": "r²SCAN+rVV10, with Bader's analysis of the density", "program": "our DFT code", "known_error": "In our tests on over 100 crystals, our DFT code's and VASP's mean charges of an element differed by 0.01 e in the median, and by about 0.3 e at most, in perchlorates, where our DFT code's match a calculation with all the electrons."}, "notes": ["Sites are numbered by element in the order of the structure's list, and are given only where an element's atoms differ by 0.05 e or more.", "A Bader charge is not an oxidation state: in a salt it's usually smaller, and in an alloy it also counts how the atoms share the space.", "Our own script averages the atoms' charges, and gives any maximum of the density on a bond between two like atoms of a non-metal or metalloid to those atoms.", "The remaining notes are on the crystal's structure and ground state.", "r²SCAN binds monovalent Cu in oxides too weakly against divalent Cu and the metal, by about 0.1 eV for each Cu atom in our test against measurement. So it makes Cu₂O unstable against CuO and Cu, though the real one is stable.", "Without a U, the gap in r²SCAN+rVV10 of a compound with moments on an open d shell can be several times too narrow.", "r²SCAN+rVV10 can choose the wrong magnetic order, or give one to a crystal that really has none."], "caution": "The crystal's structure or ground state is in some doubt; see the notes after the results.", "values": {"mean_charges_e": {"Cu": 1.29, "Mo": 2.77, "C": 0.51, "O": -0.98, "N": -0.92, "H": 0.14}, "charges_of_unlike_sites_e": {"Mo1": 2.8, "Mo2": 2.74, "C1": 1.1, "C2": -0.03, "C3": 0.49, "C4": 1.09, "C5": 0.35, "C6": 0.58, "C7": -0.01, "O1": -1.06, "O2": -0.97, "O3": -0.84, "O4": -0.91, "O5": -0.9, "O6": -1.18, "O7": -1.07, "N1": -0.81, "N2": -0.81, "N3": -1.39, "N4": -0.87, "N5": -0.71, "H1": 0.07, "H2": 0.18, "H3": 0.07, "H4": 0.06, "H5": 0.04, "H6": 0.21, "H7": 0.5, "H8": 0.04, "H9": 0.07}, "mean_basin_volumes_Å3": {"Cu": 9.2, "Mo": 9.8, "C": 8.7, "O": 16.1, "N": 12.6, "H": 5.3}}, "structure": {"cell": {"a": 7.653, "b": 8.137, "c": 10.301, "alpha": 72.91, "beta": 87.89, "gamma": 79.97}, "sites": [["Cu", "1a", 0, 0, 0], ["Mo", "2i", 0.1619, 0.388, 0.8981], ["Mo", "2i", 0.4124, 0.6521, 0.0719], ["C", "2i", 0.1338, 0.9576, 0.2781], ["C", "2i", 0.1451, 0.3032, 0.5282], ["C", "2i", 0.2321, 0.118, 0.5606], ["C", "2i", 0.2408, 0.1966, 0.2423], ["C", "2i", 0.2561, 0.0065, 0.4801], ["C", "2i", 0.3429, 0.8433, 0.5606], ["C", "2i", 0.3976, 0.6812, 0.5211], ["O", "1c", 0, 0.5, 0], ["O", "2i", 0.0566, 0.2188, 0.88], ["O", "2i", 0.1273, 0.5415, 0.7447], ["O", "2i", 0.2853, 0.8401, 0.9744], ["O", "2i", 0.3086, 0.5818, 0.2231], ["O", "2i", 0.3538, 0.4816, 0.9861], ["O", "2i", 0.3973, 0.2633, 0.8714], ["N", "2i", 0.1175, 0.0415, 0.1484], ["N", "2i", 0.1868, 0.1903, 0.1254], ["N", "2i", 0.2106, 0.0519, 0.3415], ["N", "2i", 0.3047, 0.0186, 0.6817], ["N", "2i", 0.371, 0.8523, 0.6847], ["H", "2i", 0.0273, 0.3257, 0.4643], ["H", "2i", 0.0962, 0.8328, 0.326], ["H", "2i", 0.1084, 0.3413, 0.6198], ["H", "2i", 0.2318, 0.3907, 0.4696], ["H", "2i", 0.2834, 0.6201, 0.5144], ["H", "2i", 0.3001, 0.2996, 0.2589], ["H", "2i", 0.3062, 0.0524, 0.769], ["H", "2i", 0.4616, 0.707, 0.4221], ["H", "2i", 0.4879, 0.5874, 0.5977]], "relaxed_in": "r²SCAN+rVV10", "starting_structure": "a measured one from the Crystallography Open Database"}, "ground_state": {"method": "r²SCAN+rVV10", "program": "our DFT code", "energy_above_hull_meV_per_atom": 195, "magnetic_order": "ferromagnetic", "kind_of_order_is_decided_in_this_method": false}, "notes_on_the_results": {"notes": ["The remaining notes are on the crystal's structure and ground state.", "The magnetic order is undecided, since the lowest states are too close to rank with confidence. The spins lie 7.7 Å or more apart and hardly couple, so they would be paramagnetic at all but the lowest temperatures.", "The gap depends on the order: in r²SCAN+rVV10 and on the same k-points, another state, with opposed spins and no net moment, has a gap that is 0.06 eV wider."]}, "run_times": {"this_property": ["Our DFT code, r²SCAN+rVV10 single point with Bader charges (60 atoms, 80 k-points, spin-polarised): 2.1 min on 16 vCPUs (AMD EPYC)."]}}